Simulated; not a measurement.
{"formula": "BaSr3In3", "space_group": "R-3m", "property": "electric field gradients and quadrupole couplings", "method": {"name": "r²SCAN", "program": "dft", "known_error": "In our tests on 74 crystals, 83 quadrupole couplings of various elements lay typically 10% from the measured ones, and within 25% four times in five, though small ones can be far off."}, "notes": ["The gradients are for atoms at rest. Vzz is the tensor's principal value of largest size. A coupling is the size of eQVzz/h, for the isotope's tabulated quadrupole moment Q (Stone, IAEA, INDC(NDS)-0833, 2021).", "Spin–orbit coupling is left out, which can move the gradients at and beside In. In our tests it moved some heavy elements' by next to nothing, and Bi's in Bi₂Se₃ by over half."], "caution": "Some of these results are doubtful; see the notes after them.", "structure": {"cell": {"a": 11.63, "c": 7.058}, "sites": [["Ba", "3a", 0, 0, 0], ["Sr", "9e", 0.5, 0, 0], ["In", "9d", 0.5, 0, 0.5]], "relaxed_in": "r²SCAN", "starting_structure": "a calculated one from the Alexandria database"}, "values": {"sites": {"Ba": {"Vzz_1e21_V_per_m2": 6.45, "asymmetry": 0.0, "isotope": "137Ba", "quadrupole_coupling_size_MHz": 36.8, "highest_NQR_line_MHz": 18.4}, "Sr": {"Vzz_1e21_V_per_m2": 4.83, "asymmetry": 0.18, "isotope": "87Sr", "quadrupole_coupling_size_MHz": 35.6, "highest_NQR_line_MHz": 5.92}, "In": {"Vzz_1e21_V_per_m2": -14.6, "asymmetry": 0.1, "Vzz_axis": "at 47° to its shortest bond (to Sr)", "isotope": "115In", "quadrupole_coupling_size_MHz": 272, "highest_NQR_line_MHz": 45.3}}}, "ground_state": {"method": "r²SCAN", "program": "dft", "energy_above_hull_meV_per_atom": 66, "magnetic_order": "none"}, "notes_on_the_results": {"notes": ["Among the atoms of In, Vzz lies along 3 different directions.", "By Löwdin's projections, In's p orbital along the axis of Vzz holds 0.94 electrons, and the two across it 0.65 each on average. These counts move charge from anions to cations, so they compare only between sites with like neighbours, and to about 0.03 electron. In our tests such counts followed large changes of a gradient, but not always those of about 10%.", "At Ba and Sr, a coarser mesh of k-points may change the gradient by up to a quarter, or by 0.04 × 10²¹ V/m² where it is small."]}, "run_times": {"this_property": ["r²SCAN single point with electric field gradients (7 atoms, 1,372 k-points): 17 s on 16 vCPUs (AMD EPYC).", "r²SCAN single point with electric field gradients (7 atoms, 9×9×9 k-mesh): 26 s on 4 vCPUs (AMD EPYC).", "r²SCAN single point (7 atoms, 7×7×7 k-mesh): 21 s on 4 vCPUs (AMD EPYC).", "Together these used 7.7 vCPU-minutes."]}}